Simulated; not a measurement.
{"formula": "InBrF2", "space_group": "C2/m", "property": "refractive index and optical absorption", "method": {"name": "r²SCAN+rVV10 by independent particles, moved to HSE06's gap, without excitons, local fields, phonons or spin–orbit coupling", "program": "dft", "known_error": "In our tests on 54 crystals with direct gaps over 1.2 eV, it missed the refractive index measured below the gap by 3% on average, while Abbe numbers were about a quarter too high, and absorption near the edge was often only half the measured."}, "notes": ["Local fields would lower the index and the absorption most for light polarised perpendicular to its layers. In our tests on four layered semiconductors, that index less the one within the layers was 0.2 to 0.6 too high, so a large birefringence may be half the real one, and a small one many times too small or of the wrong sign.", "The onsets rest on HSE06's gap, which is too narrow in such halides, and leave out excitons, which lower a real edge and so take back part of that error. In our tests on five, that gap lay from 1.5 eV under the measured edge of absorption to 0.3 above it.", "The remaining notes are on the crystal's structure and ground state.", "The gap of a halide in r²SCAN+rVV10 is typically 25 to 35% too narrow, by our tests."], "structure": {"cell": {"a": 5.504, "b": 11.196, "c": 5.408, "beta": 97.74}, "sites": [["In", "4g", 0, 0.1659, 0], ["Br", "4i", 0.2349, 0, 0.2799], ["F", "8j", 0.2097, 0.2998, 0.2068]], "relaxed_in": "r²SCAN+rVV10", "starting_structure": "a calculated one, made by putting other elements into a structure from the Materials Project or the Crystallography Open Database and relaxing it with the learned potential PET-OMat"}, "values": {"refractive_index_at_long_wavelengths": 1.71, "electronic_permittivity": 2.92, "refractive_index_at_589_nm": 1.74, "refractive_index_at_589_nm_by_polarisation": {"at 40° from a": 1.62, "along b": 1.76, "at 48° from c": 1.83}, "birefringence_at_long_wavelengths": 0.187, "birefringence_at_589_nm": 0.212, "abbe_number": 33, "onset_of_direct_absorption_at_1_per_μm_eV": 4.41, "onset_above_band_gap_eV": 0.27, "onset_of_direct_absorption_at_10_per_μm_eV": 5.81, "direct_absorption_at_589_nm_per_μm": 0, "efficiency_of_an_ideal_solar_cell_0.5_μm_thick_by_direct_absorption_percent": 0.0}, "ground_state": {"method": "r²SCAN+rVV10", "program": "dft", "energy_above_hull_meV_per_atom": 66, "magnetic_order": "none"}, "notes_on_the_results": {"notes": ["Every transition is moved up by 0.74 eV, which makes the least direct gap 4.37 eV, as in HSE06. The band gap in HSE06 is 4.14 eV, and without phonons nothing is absorbed between the two.", "The transition across r²SCAN+rVV10's least direct gap, at Γ, is allowed: its Kane energy 2|p|²/m is 1.44 eV, as a mean over polarisations. Another strong transition lies only 0.05 eV higher, and isn't counted.", "Some polarisation reaches 1 per μm at 4.38 eV, and at 5.28 eV all of them do, a spread of 0.90 eV. The first polarisation lies at 22° from a and the last along b, 90° apart.", "Up to 11 eV, the mean ε₂, smoothed by 0.1 eV, has peaks of 3.2 at 6.5 eV and 4.0 at 10.4 eV."]}, "run_times": {"this_property": ["HSE06 single point with band energies (8 atoms, 32 k-points, bands at 3 k-points): 7 s on 16 vCPUs (AMD EPYC).", "r²SCAN+rVV10 single point with independent-particle optics (8 atoms, 5×5×5 k-mesh, 67 bands, k·p interpolation between the k-points): 61 s on 4 vCPUs (Intel Xeon).", "r²SCAN+rVV10 single point with independent-particle optics (8 atoms, 5×5×5 k-mesh, 1 k-point for the optics, 18 empty bands): 18 s on 4 vCPUs (Intel Xeon).", "Together these used 7.1 vCPU-minutes."]}}